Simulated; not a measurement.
{"formula": "C8H20Cl2N2O3Pt", "space_group": "P-1", "property": "electric field gradients and quadrupole couplings", "method": {"name": "r²SCAN+rVV10", "program": "dft", "known_error": "In our tests on 74 crystals, 83 quadrupole couplings of various elements lay typically 10% from the measured ones, and within 25% four times in five, though small ones can be far off."}, "notes": ["The gradients are for atoms at rest. Vzz is the tensor's principal value of largest size. A coupling is the size of eQVzz/h, for the isotope's tabulated quadrupole moment Q (Stone, IAEA, INDC(NDS)-0833, 2021). A site's number counts its element's sites in the structure's order.", "Spin–orbit coupling is left out, which can move the gradients at and beside Pt. In our tests it moved some heavy elements' by next to nothing, and Bi's in Bi₂Se₃ by over half.", "Our tests had no ²H, and no ¹⁴N in a molecule. Where water or a CH₃, NH₃ or NH₄ group turns, a measured coupling is an average, and can be far smaller.", "The remaining notes are on the crystal's structure and ground state.", "In a crystal of molecules, the gap in r²SCAN+rVV10 was typically 35 to 45% narrower than by G₀W₀ in our tests."], "caution": "Some of these results are doubtful; see the notes after them.", "values": {"sites": {"N1": {"Vzz_1e21_V_per_m2": 2.72, "asymmetry": 0.76, "isotope": "14N", "quadrupole_coupling_size_MHz": 1.34, "highest_NQR_line_MHz": 1.26}, "N2": {"Vzz_1e21_V_per_m2": -2.26, "asymmetry": 0.48, "isotope": "14N", "quadrupole_coupling_size_MHz": 1.12, "highest_NQR_line_MHz": 0.973}, "H1": {"Vzz_1e21_V_per_m2": 2.51, "asymmetry": 0.07, "isotope": "2H", "quadrupole_coupling_size_MHz": 0.173, "highest_NQR_line_MHz": 0.133}, "H2": {"Vzz_1e21_V_per_m2": 2.45, "asymmetry": 0.04, "isotope": "2H", "quadrupole_coupling_size_MHz": 0.169, "highest_NQR_line_MHz": 0.128}, "H3": {"Vzz_1e21_V_per_m2": 2.79, "asymmetry": 0.03, "isotope": "2H", "quadrupole_coupling_size_MHz": 0.193, "highest_NQR_line_MHz": 0.146}, "H4": {"Vzz_1e21_V_per_m2": 2.7, "asymmetry": 0.02, "isotope": "2H", "quadrupole_coupling_size_MHz": 0.187, "highest_NQR_line_MHz": 0.141}, "H5": {"Vzz_1e21_V_per_m2": 4.1, "asymmetry": 0.11, "isotope": "2H", "quadrupole_coupling_size_MHz": 0.283, "highest_NQR_line_MHz": 0.22}, "H6": {"Vzz_1e21_V_per_m2": 2.82, "asymmetry": 0.03, "isotope": "2H", "quadrupole_coupling_size_MHz": 0.195, "highest_NQR_line_MHz": 0.147}, "H7": {"Vzz_1e21_V_per_m2": 2.74, "asymmetry": 0.04, "isotope": "2H", "quadrupole_coupling_size_MHz": 0.189, "highest_NQR_line_MHz": 0.144}, "H8": {"Vzz_1e21_V_per_m2": 2.68, "asymmetry": 0.05, "isotope": "2H", "quadrupole_coupling_size_MHz": 0.185, "highest_NQR_line_MHz": 0.141}, "H9": {"Vzz_1e21_V_per_m2": 2.73, "asymmetry": 0.07, "isotope": "2H", "quadrupole_coupling_size_MHz": 0.189, "highest_NQR_line_MHz": 0.145}, "H10": {"Vzz_1e21_V_per_m2": 2.82, "asymmetry": 0.03, "isotope": "2H", "quadrupole_coupling_size_MHz": 0.195, "highest_NQR_line_MHz": 0.148}, "H11": {"Vzz_1e21_V_per_m2": 2.69, "asymmetry": 0.05, "isotope": "2H", "quadrupole_coupling_size_MHz": 0.186, "highest_NQR_line_MHz": 0.141}, "H12": {"Vzz_1e21_V_per_m2": 2.69, "asymmetry": 0.06, "isotope": "2H", "quadrupole_coupling_size_MHz": 0.186, "highest_NQR_line_MHz": 0.143}, "H13": {"Vzz_1e21_V_per_m2": 2.83, "asymmetry": 0.03, "isotope": "2H", "quadrupole_coupling_size_MHz": 0.196, "highest_NQR_line_MHz": 0.148}, "H14": {"Vzz_1e21_V_per_m2": 2.8, "asymmetry": 0.03, "isotope": "2H", "quadrupole_coupling_size_MHz": 0.194, "highest_NQR_line_MHz": 0.147}, "H15": {"Vzz_1e21_V_per_m2": 2.62, "asymmetry": 0.09, "isotope": "2H", "quadrupole_coupling_size_MHz": 0.181, "highest_NQR_line_MHz": 0.14}, "H16": {"Vzz_1e21_V_per_m2": 2.72, "asymmetry": 0.07, "isotope": "2H", "quadrupole_coupling_size_MHz": 0.188, "highest_NQR_line_MHz": 0.144}, "H17": {"Vzz_1e21_V_per_m2": 2.73, "asymmetry": 0.02, "isotope": "2H", "quadrupole_coupling_size_MHz": 0.189, "highest_NQR_line_MHz": 0.143}, "H18": {"Vzz_1e21_V_per_m2": 2.82, "asymmetry": 0.03, "isotope": "2H", "quadrupole_coupling_size_MHz": 0.195, "highest_NQR_line_MHz": 0.148}, "H19": {"Vzz_1e21_V_per_m2": 2.76, "asymmetry": 0.11, "isotope": "2H", "quadrupole_coupling_size_MHz": 0.191, "highest_NQR_line_MHz": 0.148}, "H20": {"Vzz_1e21_V_per_m2": 2.64, "asymmetry": 0.07, "isotope": "2H", "quadrupole_coupling_size_MHz": 0.183, "highest_NQR_line_MHz": 0.14}, "Pt": {"Vzz_1e21_V_per_m2": null}, "C1": {"Vzz_1e21_V_per_m2": 3.81, "asymmetry": 0.64}, "C2": {"Vzz_1e21_V_per_m2": -1.0, "asymmetry": 0.96}, "C3": {"Vzz_1e21_V_per_m2": 3.17, "asymmetry": 0.43}, "C4": {"Vzz_1e21_V_per_m2": -0.87, "asymmetry": 1.0}, "C5": {"Vzz_1e21_V_per_m2": 3.26, "asymmetry": 0.2}, "C6": {"Vzz_1e21_V_per_m2": 3.47, "asymmetry": 0.28}, "C7": {"Vzz_1e21_V_per_m2": 3.97, "asymmetry": 0.2}, "C8": {"Vzz_1e21_V_per_m2": 0.89, "asymmetry": 0.37}, "O1": {"Vzz_1e21_V_per_m2": 12.0, "asymmetry": 0.33, "isotope": "17O", "quadrupole_coupling_size_MHz": 7.42, "highest_NQR_line_MHz": 2.18}, "O2": {"Vzz_1e21_V_per_m2": -13.8, "asymmetry": 0.29, "isotope": "17O", "quadrupole_coupling_size_MHz": 8.55, "highest_NQR_line_MHz": 2.52}, "O3": {"Vzz_1e21_V_per_m2": -16.5, "asymmetry": 0.6, "isotope": "17O", "quadrupole_coupling_size_MHz": 10.2, "highest_NQR_line_MHz": 2.88}, "Cl1": {"Vzz_1e21_V_per_m2": 22.2, "asymmetry": 0.13, "Vzz_axis": "towards a neighbouring Pt", "isotope": "35Cl", "quadrupole_coupling_size_MHz": 43.9, "highest_NQR_line_MHz": 22.0}, "Cl2": {"Vzz_1e21_V_per_m2": 26.8, "asymmetry": 0.05, "Vzz_axis": "towards a neighbouring Pt", "isotope": "35Cl", "quadrupole_coupling_size_MHz": 53.0, "highest_NQR_line_MHz": 26.5}}}, "structure": {"cell": {"a": 7.345, "b": 7.68, "c": 12.637, "alpha": 101.7, "beta": 97.64, "gamma": 109.58}, "sites": [["N", "2i", 0.0955, 0.0338, 0.1619], ["N", "2i", 0.3788, 0.4103, 0.2466], ["H", "2i", 0.0312, 0.9845, 0.2238], ["H", "2i", 0.0192, 0.9394, 0.0849], ["H", "2i", 0.0921, 0.6307, 0.4819], ["H", "2i", 0.0988, 0.8558, 0.4613], ["H", "2i", 0.0745, 0.3593, -0.0034], ["H", "2i", 0.3, 0.8434, 0.5494], ["H", "2i", 0.2551, 0.2858, 0.6424], ["H", "2i", 0.3274, 0.9402, 0.2042], ["H", "2i", 0.3325, 0.5134, 0.402], ["H", "2i", 0.3086, 0.4575, 0.5648], ["H", "2i", 0.3594, 0.0768, 0.1071], ["H", "2i", 0.3592, 0.2267, 0.3509], ["H", "2i", 0.3329, 0.2351, 0.5191], ["H", "2i", 0.3706, 0.6469, 0.0958], ["H", "2i", 0.3455, 0.5151, 0.7964], ["H", "2i", 0.3857, 0.6806, 0.3237], ["H", "2i", 0.3829, 0.3159, 0.9162], ["H", "2i", 0.4274, 0.2202, 0.7893], ["H", "2i", 0.4524, 0.3547, 0.092], ["H", "2i", 0.426, 0.7264, 0.7072], ["Pt", "2i", 0.0674, 0.2919, 0.1776], ["C", "2i", 0.0517, 0.8244, 0.6208], ["C", "2i", 0.1385, 0.7832, 0.5211], ["C", "2i", 0.3074, 0.0645, 0.1829], ["C", "2i", 0.3545, 0.3497, 0.5923], ["C", "2i", 0.4151, 0.2431, 0.2762], ["C", "2i", 0.429, 0.5701, 0.3487], ["C", "2i", 0.5061, 0.4722, 0.1666], ["C", "2i", 0.4862, 0.344, 0.8615], ["O", "2i", -0.0034, 0.6837, 0.6666], ["O", "2i", 0.0393, 0.9823, 0.6523], ["O", "2i", 0.1186, 0.2696, 0.0262], ["Cl", "2i", 0.0345, 0.5883, 0.1868], ["Cl", "2i", 0.2673, 0.8687, 0.8986]], "relaxed_in": "r²SCAN+rVV10", "starting_structure": "a measured one from the Crystallography Open Database"}, "ground_state": {"method": "r²SCAN+rVV10", "program": "dft", "energy_above_hull_meV_per_atom": 170, "magnetic_order": "none"}, "notes_on_the_results": {"notes": ["In 10²¹ V/m², Vzz comes out as −3.76 (asymmetry 0.72) at Pt. That isn't given as a value, since it's what is left of large parts that cancel, on which our codes have disagreed.", "By Löwdin's projections, Cl1's p orbital along the axis of Vzz holds 1.60 electrons, and the two across it 1.95 each on average; Cl2's p orbital along the axis of Vzz holds 1.52 electrons, and the two across it 1.97 each on average. These counts move charge from anions to cations, so they compare only between sites with like neighbours, and to about 0.03 electron. In our tests such counts followed large changes of a gradient, but not always those of about 10%.", "Where the asymmetry is near 1, Vzz's sign and axis say little."]}, "run_times": {"this_property": ["r²SCAN+rVV10 single point with electric field gradients (72 atoms, 75 k-points): 16 s on 16 vCPUs (AMD EPYC).", "r²SCAN+rVV10 single point (72 atoms, 75 k-points): 51 s on 16 vCPUs (Intel Xeon).", "Together these used 18 vCPU-minutes."]}}